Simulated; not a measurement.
{"formula": "Hf2CoRh", "space_group": "P4/mmm", "property": "Bader charges", "method": {"name": "r²SCAN, with Bader's analysis of the density", "program": "our DFT code", "known_error": "In our tests on over 100 crystals, our DFT code's and VASP's mean charges of an element differed by 0.01 e in the median, and by about 0.3 e at most, in perchlorates, where our DFT code's match a calculation with all the electrons."}, "notes": ["A Bader charge is not an oxidation state: in a salt it's usually smaller, and in an alloy it also counts how the atoms share the space.", "Our own script averages the atoms' charges, and gives any maximum of the density on a bond between two like atoms of a non-metal or metalloid to those atoms.", "Electrons between the atoms, as in an electride, count as an atom's unless the density has a maximum there.", "The values leave out spin–orbit coupling.", "The remaining notes are on the crystal's structure and ground state.", "r²SCAN puts the magnetic metals Cr, Fe and Co too low in energy beside many of their compounds, so one that has been made can seem unstable, most of all where that element is among its competing phases.", "r²SCAN can give a metal moments that are too large, or that the real one lacks, and can choose the wrong order."], "structure": {"cell": {"a": 4.533, "c": 3.249}, "sites": [["Hf", "2e", 0, 0.5, 0.5], ["Co", "1a", 0, 0, 0], ["Rh", "1c", 0.5, 0.5, 0]], "relaxed_in": "r²SCAN", "starting_structure": "a calculated one from the Alexandria database"}, "values": {"mean_charges_e": {"Hf": 1.49, "Co": -1.11, "Rh": -1.87}, "mean_basin_volumes_Å3": {"Hf": 13.8, "Co": 17.3, "Rh": 21.9}}, "ground_state": {"method": "r²SCAN", "program": "our DFT code", "energy_above_hull_meV_per_atom": 38, "magnetic_order": "ferromagnetic"}, "run_times": {"this_property": ["Our DFT code, r²SCAN single point with Bader charges (4 atoms, 3,146 k-points, spin-polarised): 2.9 min on 4 vCPUs (Intel Xeon)."]}}